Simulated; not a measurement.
{"formula": "RuIrGaAl", "space_group": "F-43m", "property": "optical response and colour of a metal", "method": {"name": "r²SCAN", "program": "dft", "known_error": "In our tests on 21 metals, its reflectance near 633 nm missed the measured one by 4 percentage points in the median, but by 19 to 28 in copper, TiN and AuAl₂, and in an earlier test by 38 in VN."}, "notes": ["The spectrum is that of independent particles, without local fields or spin–orbit coupling. The free electrons' damping isn't calculated, but taken as 0.1 eV. The transitions between bands are smeared by 0.1 eV, and their lifetimes, which would smooth peaks and dips, are left out.", "A reflectance is a flat surface's at normal incidence, and the colour is that of its mirror reflection in daylight. They and ε are means over polarisations. The film is free-standing and has that mean ε, and the sunlight is AM1.5G. The sphere is far smaller than the wavelength, and a value for a range is a mean over photon energy. The dip is the lowest clear local minimum from 390 to 750 nm, and its place is only rough.", "The lowest plasmon is taken as the first energy at which ε₁ rises through zero with an ε₂ under 2, or under 5 if that zero is sharp. The strongest peak of energy loss can lie far higher. Over 8 eV ε₁ often grazes zero, so the plasmon can be many eV wide, and another zero could have counted. Its energy hasn't been tested against measurement."], "structure": {"cell": {"a": 5.989}, "sites": [["Ru", "4a", 0, 0, 0], ["Ir", "4b", 0.5, 0.5, 0.5], ["Ga", "4c", 0.25, 0.25, 0.25], ["Al", "4d", 0.75, 0.75, 0.75]], "relaxed_in": "r²SCAN", "starting_structure": "a calculated one from the Alexandria database"}, "values": {"unscreened_plasma_energy_of_free_electrons_eV": 6.62, "lowest_plasmon_eV": 19.98, "interband_onset_eV": null, "reflectance_percent": {"450 nm": 40, "550 nm": 37, "633 nm": 29, "650 nm": 28}, "permittivity_at_633_nm": {"ε1": 4.8, "ε2": 6.8}, "dip_in_reflectance": {"wavelength_nm": 670, "reflectance_percent": 27}, "interband_ε2": {"0.5 eV": 23, "0.75 eV": 8.0, "1 eV": 4.0, "1.25 eV": 2.4, "1.5 eV": 3.1, "2 eV": 6.8, "3 eV": 12, "5 eV": 6.8}, "colour_CIELAB": {"L*": 66, "a*": -4, "b*": -5, "C*": 7}, "sunlight_absorbed_by_an_opaque_piece_percent": 43, "daylight_through_a_10_nm_film_percent": 41, "absorption_of_a_small_sphere_in_water_um2_per_um3": {"400 to 700 nm": 15, "700 to 1350 nm": 14}, "mean_interband_ε2_from_800_to_2500_nm": 6.2}, "ground_state": {"method": "r²SCAN", "program": "dft", "energy_above_hull_meV_per_atom": 9, "magnetic_order": "none"}, "notes_on_the_results": {"notes": ["The mean ε₁ first rises through zero at 1.71 eV, but with an ε₂ of 5.2 that is too damped to count as a plasmon. The lowest zero that is sharp, or has little loss, is the plasmon at 19.98 eV.", "Up to 8 eV, the mean ε₂ of the transitions between bands has local peaks of 13 at 2.9 eV and 17 at 3.9 eV. It is already over 1 at 0.3 eV, the lowest energy that is looked at, so no onset is given. A clear window, in which it stays under 1 just above the plasmon, is looked for only where the plasmon lies under 5 eV.", "Between 0.5 and 5 eV, a small sphere of it in water absorbs with its most prominent peak at 1.57 eV, where its cross-section for each volume is 37 μm² per μm³ and ε is −3.6 + 4.6i. By 5 eV that cross-section has risen further, to 60. The sphere's plasmon needs ε₁ near −3.5 and a small ε₂."]}, "run_times": {"this_property": ["r²SCAN single point with independent-particle optics (4 atoms, 10×10×10 k-mesh, 53 bands, k·p interpolation between the k-points): 25 s on 4 vCPUs (AMD EPYC)."]}}